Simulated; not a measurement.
{"formula": "KIn2NpI6", "space_group": "R3", "property": "magnetic ordering temperature, exchange couplings and magnons", "method": {"name": "r²SCAN+U (U = 1 eV on Np) fit to collinear orders' energies, with a classical Monte Carlo", "program": "The DFT code and UppASD 6.0.2", "known_error": "Our tests had too few crystals with such spins to give its error."}, "notes": ["These values belong to the calculated collinear order, which may well not be the real one, and another order would have others.", "The couplings are from the energies of collinear orders, with the relaxed crystal held. 10 runs were made, in cells of up to 40 atoms. The k-meshes have 6 to 16 points.", "The remaining notes are on the crystal's structure and ground state.", "The ground state's moments on neptunium are the spins alone, without the orbital moments that spin–orbit coupling brings. The real moments on neptunium, and their order, may be quite different, or they may vanish.", "r²SCAN+U can choose the wrong magnetic order, or give one to a crystal that really has none."], "caution": "The crystal's structure or ground state is in some doubt; see the notes after the results.", "structure": {"cell": {"a": 8.652, "c": 22.328}, "sites": [["K", "3a", 0, 0, 0], ["In", "3a", 0, 0, 0.1978], ["In", "3a", 0, 0, 0.7085], ["Np", "3a", 0, 0, 0.5106], ["I", "9b", 0.0522, 0.6694, 0.2672], ["I", "9b", 0.0565, 0.3435, 0.1012]], "relaxed_in": "r²SCAN+U (U = 1 eV on Np)", "starting_structure": "a calculated one from the Alexandria database"}, "values": {"curie_temperature_K": null}, "ground_state": {"method": "r²SCAN+U", "program": "dft", "energy_above_hull_meV_per_atom": 34, "magnetic_order": "ferromagnetic", "kind_of_order_is_decided_in_this_method": false}, "notes_on_the_results": {"notes": ["Because of the f moments of Np, none of the figures below is given as a value.", "They are fitted to E = −Σ J e·e over pairs of unit vectors, so a positive J favours parallel spins. There are 2 couplings, out to 9.0 Å, which take in those of longer bonds. Of the couplings, 1 is too small to tell from none, and taken as none. The fit misses the energies by 0.00 meV per spin, where those energies span 0.05 meV per spin. The spins are Np 4.0 μB, by the orders' net moments. Spin–orbit coupling is left out, and the functional describes the f moments of Np badly, so what follows may be far from the truth.", "No coupling reaches 0.01 meV, so its spins are as good as free, and there are no values.", "The remaining notes are on the crystal's structure and ground state.", "The magnetic order is undecided, since the lowest states are too close to rank with confidence. The spins lie 8.7 Å or more apart and hardly couple, so they would be paramagnetic at all but the lowest temperatures.", "The gap depends on the order: in r²SCAN+U and on the same k-points, another state, with opposed spins and no net moment, has a gap that is 0.05 eV wider."]}, "run_times": {"this_property": ["r²SCAN+U single point, 8 runs (spin-polarised): from 26 s (20 atoms, 12 k-points) to 6.9 min (40 atoms, 6 k-points) on 16 vCPUs, summing to 23 min.", "r²SCAN+U single point, 2 runs (20 atoms, 16 k-points, spin-polarised): 1.7 to 2.5 min each on 4 vCPUs (Intel Xeon).", "Together these used 6.5 vCPU-hours."]}}